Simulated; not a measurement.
{"property": "how strain changes a point defect's energies", "host": "fcc Ag", "formula": "Ag", "defect": "Mn on a site of Ag", "symbol": "Mn_Ag", "method": "Plane-wave PAW DFT, in a supercell of 108 sites with 6×6×6 k-points, Methfessel–Paxton smearing of 0.2 eV and the defect's own symmetry, at 0 K and without vibrations, dispersion or spin–orbit coupling. It started on that site and was rattled and relaxed, and no other site was searched. PBEsol relaxed the atoms to 0.005 eV/Å without strain, and to 0.01 at each strain of the series. r²SCAN and RPBE each moved the atoms again, without strain. Each method has its own lattice and elastic constants, and its cutoff's middle is 390 eV in PBEsol, 570 eV in r²SCAN and 390 eV in RPBE. Each relaxed cell was searched for lower electronic states of that symmetry. A strained one starts from the unstrained structure and magnetic order, so another form may come lower under strain. Dipoles come from the stress less the perfect supercell's, averaged over the defect's own symmetry.", "known_error": "On about 4×4×4 k-points the main method (PBEsol, or RPBE in Fe, Co and Ni) missed 63 measured volumes of solutes and vacancies in elemental metals by just over 25% of their mean size on average, with every clear sign right, which narrowly fails a mark that was set beforehand. It was worst in iron and for both vacancies that were checked, whose contractions came out about twice the measured ones. No compound was checked. The series' departures from straight lines depend on the k-mesh, and are unsure.", "definitions": "Strain and stress are positive in tension. The conventional cell's a lies along x and its b in the plane of x and y, and tensors are listed as xx, yy, zz, yz, xz and xy. The elastic dipole is minus the formation energy's slope in the strain, with the atoms' chemical potentials fixed. The relaxation volume is that energy's slope in the pressure, where 1 Å³ is 6.24 meV/GPa. It's the crystal's change of volume at a fixed number of sites. An atom's listed neighbours are only its nearest, and may leave out bonds that are over about a tenth longer. Under biaxial strain the crystal is a film on the named plane with a free face, and under uniaxial stress a bar along the named direction with free sides, both by linear elasticity.", "notes": ["In this host even 6×6×6 k-points leave a solute's relaxation volume somewhat uncertain. "], "host_crystal": {"space_group": "Fm-3m", "a_b_c_Å": {"PBEsol": [4.054, 4.054, 4.054], "r²SCAN": [4.105, 4.105, 4.105], "RPBE": [4.211, 4.211, 4.211]}, "volume_per_atom_Å3": {"PBEsol": 16.65, "r²SCAN": 17.29, "RPBE": 18.67}, "bulk_modulus_GPa": {"PBEsol": 119, "r²SCAN": 103, "RPBE": 74}, "elastic_constants_in_PBEsol_GPa": {"C11": 144, "C12": 106, "C44": 53}}, "structure_in_PBEsol": {"point_group_within_0.04_Å": "m-3m", "in_words": "One Mn has 12 Ag at 2.85 Å, and lies on a site of Ag, which in the perfect crystal has 12 neighbours at a mean 2.87 Å. The largest moments, in μB, are 4.04 on Mn.", "nearest_atoms_Å": ["Mn 0.00 0.00 0.00", "Ag 0.00 -2.01 2.01", "Ag -2.01 2.01 0.00", "Ag -2.01 0.00 2.01", "Ag 0.00 2.01 2.01", "Ag 2.01 -2.01 0.00", "Ag -2.01 0.00 -2.01", "Ag 0.00 2.01 -2.01", "Ag 2.01 2.01 0.00", "Ag 2.01 0.00 -2.01", "Ag -2.01 -2.01 0.00", "Ag 2.01 0.00 2.01", "Ag 0.00 -2.01 -2.01"]}, "change_in_the_cell's_moment_μB": {"PBEsol": 4.2, "r²SCAN": 4.5, "RPBE": 4.4}, "guest's_moment_μB": {"PBEsol": 4.0, "r²SCAN": 4.4, "RPBE": 4.3}, "Bader_charges_and_volumes_in_PBEsol": "Mn +0.72 e and 12.9 Å³", "elastic_dipole_eV": {"PBEsol": [-1.2, -1.2, -1.2, 0.0, 0.0, 0.0], "r²SCAN": [-0.7, -0.7, -0.7, 0.0, 0.0, 0.0], "RPBE": [-1.1, -1.1, -1.1, 0.0, 0.0, 0.0]}, "relaxation_volume_Å3": {"PBEsol": -1.6, "r²SCAN": -1.1, "RPBE": -2.4}, "slopes_of_the_formation_energy": {"meV_per_%_of_biaxial_strain": {"(1 1 1)": {"PBEsol": 13, "r²SCAN": 8, "RPBE": 13}}, "meV_per_%_of_strain_under_uniaxial_stress": {"[1 0 0]": {"PBEsol": 2, "r²SCAN": 1, "RPBE": 2}}}, "agreement_of_the_methods": "Each of the defect's volumes and slopes has 3 methods. Of the 2 that aren't close to zero, they agree on every sign, and their range is a median 47% of the largest size.", "series_in_PBEsol": {"hydrostatic_pressure": {"volume_change_%": [-1.5, 0.0, 1.5], "pressure_GPa": [1.87, 0.0, -1.7], "defect": {"change_in_formation_energy_meV": [-19, 0, 17], "mean_distance_from_Mn_to_its_12_nearest_Ag_Å": [2.831, 2.846, 2.86]}}, "biaxial_strain_on_(1 1 1)": {"strain_%": [-2.0, -1.0, 0.0, 1.0, 2.0], "stress_GPa": [-4.72, -2.18, 0.0, 1.84, 3.35], "volume_change_per_unit_strain": 1.12, "defect": {"change_in_formation_energy_meV": [-33, -14, 0, 14, 26], "mean_distance_from_Mn_to_its_12_nearest_Ag_Å": [2.825, 2.835, 2.846, 2.856, 2.867]}}, "uniaxial_stress_along_[1 0 0]": {"strain_%": [-1.0, 0.0, 1.0], "stress_GPa": [-0.51, 0.0, 0.56], "volume_change_per_unit_strain": 0.15, "defect": {"change_in_formation_energy_meV": [-2, 0, 1], "mean_distance_from_Mn_to_its_12_nearest_Ag_Å": [2.844, 2.846, 2.847]}}}, "run_times": ["PBEsol relaxation, in the DFT code (108 atoms): 62 s on 32 vCPUs (AMD EPYC).", "PBEsol relaxation and search for lower states of the perfect supercell, in the DFT code (108 atoms): 148 s on 16 vCPUs (AMD EPYC).", "PBEsol relaxation and search for lower states, in the DFT code (108 atoms): 138 s on 32 vCPUs (Intel Xeon).", "PBEsol relaxations and searches for lower states under strain of the perfect supercell, in the DFT code, 2 runs (108 atoms): 435 to 941 s each on 16 vCPUs (AMD EPYC).", "PBEsol relaxations and searches for lower states under strain, in the DFT code, 3 runs (108 atoms): 403 to 1,264 s each on 32 vCPUs (Intel Xeon).", "PBEsol relaxations and searches for lower states under strain of the perfect supercell, in the DFT code, in which at least one calculation stopped for want of memory (108 atoms): 2,046 s on 16 vCPUs (AMD EPYC).", "PBEsol relaxations and searches for lower states under strain of the perfect supercell, in the DFT code (108 atoms): 1,536 s on 32 vCPUs (Intel Xeon).", "r²SCAN relaxation and search for lower states of the perfect supercell, in the DFT code (108 atoms): 172 s on 16 vCPUs (AMD EPYC).", "r²SCAN relaxation and search for lower states, in the DFT code (108 atoms): 506 s on 32 vCPUs (Intel Xeon).", "RPBE relaxation and search for lower states of the perfect supercell, in the DFT code (108 atoms): 187 s on 16 vCPUs (AMD EPYC).", "RPBE relaxation and search for lower states, in the DFT code (108 atoms): 108 s on 32 vCPUs (AMD EPYC)."]}